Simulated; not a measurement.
{"formula": "Cu3(SeO3)2I2", "space_group": "C2/m", "property": "magnetic ground state among collinear orders", "method": {"name": "r²SCAN+rVV10", "program": "dft", "known_error": "On insulators without a U in our tests, it told rightly whether a magnet has a net moment or is an antiferromagnet in 124 of 135, missed measured ordered moments by 0.4 μB on average, and gave an order to 9 of 22 that really have none. Its competing phases and elements may have used any of our builds. Put on one zero, their energies agreed within 0.13 meV per atom in nine of ten, but about one magnetic run in fifty ended in another state."}, "notes": ["The moments are spins alone, and a site's is that within a sphere whose radius is about 0.4 of its atom's shortest bond.", "A label such as Cu1 counts that element's sites, in the structure's order.", "The values with spin–orbit coupling rest on a further run, with no atom moved and the spins started along c. All the others leave it out.", "r²SCAN binds monovalent Cu in oxides too weakly against divalent Cu and the metal, by about 0.1 eV for each Cu atom in our test against measurement. So it makes Cu₂O unstable against CuO and Cu, though the real one is stable. r²SCAN binds monovalent Cu in halides too weakly against divalent Cu and the metal, by 0.3 to 0.5 eV for each Cu atom in our tests against measurement. So it makes the real CuCl, CuBr and CuI unstable, and halides with less Cu too stable.", "Without a U, the gap in r²SCAN+rVV10 of a compound with moments on an open d shell can be several times too narrow.", "With spin–orbit coupling a gap in r²SCAN+rVV10 is usually too narrow, so it needn't be nearer the real one than the gap without."], "caution": "Some of these results are doubtful; see the notes after them.", "values": {"magnetic_order": "antiferromagnetic", "kind_of_order_is_decided_in_this_method": true, "net_moment_μB_per_formula_unit": 0.0, "site_moments_μB": {"Cu1": [0.54, -0.54], "Cu2": [0.56, -0.56], "I": [0.06, -0.06], "O1": [0.04, -0.04]}, "with_spin_orbit": {"sizes_of_spin_moments_μB": {"Cu": 0.55}}, "without_it_on_the_same_k_points": {"sizes_of_spin_moments_μB": {"Cu": 0.55}}, "list_of_orders": [{"order": "the ground state's order (spins opposed in none of the Cu2–Cu2 pairs at 3.30 Å, none of the Cu1–Cu2 pairs at 3.45 Å, all at 3.51 Å and none of the Cu2–Cu2 pairs at 6.48 Å)", "energy_meV_per_magnetic_atom": -4.2}, {"order": "spins opposed in none of the Cu2–Cu2 pairs at 3.30 Å, none of the Cu1–Cu2 pairs at 3.45 Å, all at 3.51 Å and all of the Cu2–Cu2 pairs at 6.48 Å", "energy_meV_per_magnetic_atom": -3.3}, {"order": "spins opposed in none of the Cu2–Cu2 pairs at 3.30 Å, all of the Cu1–Cu2 pairs at 3.45 Å, all at 3.51 Å and all of the Cu2–Cu2 pairs at 6.48 Å", "energy_meV_per_magnetic_atom": -1.3}, {"order": "spins opposed in none of the Cu2–Cu2 pairs at 3.30 Å, all of the Cu1–Cu2 pairs at 3.45 Å, all at 3.51 Å and none of the Cu2–Cu2 pairs at 6.48 Å", "energy_meV_per_magnetic_atom": 0}, {"order": "spins opposed in all of the Cu2–Cu2 pairs at 3.30 Å, all of the Cu1–Cu2 pairs at 3.45 Å, half at 3.51 Å and none of the Cu2–Cu2 pairs at 6.48 Å", "energy_meV_per_magnetic_atom": 31}]}, "structure": {"cell": {"a": 8.999, "b": 6.193, "c": 8.89, "beta": 103.23}, "sites": [["Cu", "2a", 0, 0, 0], ["Cu", "4i", 0.3912, 0, 0.1266], ["Se", "4i", 0.1869, 0, 0.7827], ["I", "4i", 0.2712, 0, 0.3611], ["O", "4i", 0.3658, 0, 0.8902], ["O", "8j", 0.0988, 0.1913, 0.8818]], "relaxed_in": "r²SCAN+rVV10", "starting_structure": "a calculated one, made by putting other elements into a structure from the Materials Project or the Crystallography Open Database and relaxing it with the learned potential PET-OMat"}, "ground_state": {"method": "r²SCAN+rVV10", "program": "dft", "energy_above_hull_meV_per_atom": 13}, "notes_on_the_results": {"notes": ["By their coarse meshes of k-points, the list's energies can be several meV off.", "Spins are parallel out to 3.44 Å, and opposed in all of the Cu1–Cu2 pairs at 3.51 Å and in all of the Cu2–Cu2 pairs at 4.30 Å. The spins form alternating (010) layers, 3.1 Å apart.", "This is the lowest state found from 20 collinear starts. The list's distances and energies, per Cu, are from rougher runs with fewer k-points, on the structure relaxed from parallel spins. With the two compared states relaxed and with the full k-points, this state lies 4.4 meV per Cu below the state that parallel spins led to. Some spins of a parallel start turned over by themselves, so there is no relaxed parallel state to compare with. The list leaves out further states, from +32 up.", "The ground state's band edges weren't searched for again with spin–orbit coupling, so its gap with that may be too wide."]}}